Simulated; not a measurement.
{"formula": "GaTe", "space_group": "C2/m", "property": "point defect", "of": {"defect": "Te vacancy", "site": ["Te", "4i", 0.3395, 0, 0.3249]}, "method": {"name": "r²SCAN+rVV10 supercell at one k-point, searched from several starting structures in PBEsol, corrected for its size, and set against HSE06's band edges", "program": "VASP 6.6.1, with our DFT code for the band edges and the permittivity, and pydefect 0.10.1 for the correction", "known_error": "Seven anion vacancies' levels were 0.6 eV from measured ones on average; formation energies were 0.5 eV off for Schottky and Frenkel pairs, nearly all in halides, and a like calculation of neutral oxygen vacancies was 0.8 eV off."}, "notes": ["Charges from +2 to −4 were calculated, in a supercell of 48 atoms whose images lie 10.7 Å apart. There, at one mean-value k-point, away from Γ, VASP relaxed 23 defect structures with PBEsol, and then, with r²SCAN+rVV10, the best at each charge that the defect held. A relaxation stops, often at its first step in the second functional, once it is predicted to gain under 4 meV more in the first or 8 meV in the second, and that gain is counted. One that runs out of steps may have up to 50 meV left. The size correction (after Kumagai and Oba) uses a static permittivity of 7.7 to 12.3 by axis. Of three sites it is on the one that is lowest at a charge of 0, by 0.05 and 0.07 eV in PBEsol. Its other charges were started only there, and on another site its levels may differ.", "The remaining notes are on the crystal's structure and ground state.", "The gap in r²SCAN+rVV10 is typically 20 to 30% too narrow, by our tests."], "caution": "Some of these results are doubtful; see the notes after them.", "structure": {"cell": {"a": 17.595, "b": 4.084, "c": 10.543, "beta": 105.3}, "sites": [["Ga", "4i", 0.0629, 0, 0.0824], ["Ga", "4i", 0.2604, 0, 0.6986], ["Ga", "4i", 0.3623, 0, 0.583], ["Te", "4i", 0.0409, 0, 0.3253], ["Te", "4i", 0.3395, 0, 0.3249], ["Te", "4i", 0.345, 0, 0.9482]], "relaxed_in": "r²SCAN+rVV10", "starting_structure": "a measured one from the Crystallography Open Database"}, "values": {"host_band_gap_eV": 1.68, "stable_charges": [0, -1, -2], "transition_levels": [{"charges": "0/-1", "above_valence_band_eV": 0.77, "below_conduction_band_eV": 0.91}, {"charges": "-1/-2", "above_valence_band_eV": 1.03, "below_conduction_band_eV": 0.65}], "formation_energy_with_fermi_level_at_valence_band_top_eV": {"+2": 1.95, "0": 1.84, "-1": 2.61, "-2": 3.64, "-3": 5.51, "-4": 7.36}, "formation_energy_with_fermi_level_in_mid_gap_eV": 1.77, "growth_for_these_energies": {"favours_the_defect": "most", "chemical_potentials_from_elements_at_0_K_eV": {"Te": -0.83}, "in_equilibrium_with": ["elemental Ga"]}, "opposite_growth": {"chemical_potentials_from_elements_at_0_K_eV": {"Te": -0.25}, "in_equilibrium_with": ["solid Ga₇Te₁₀ from the Materials Project"], "adds_to_formation_energy_eV": 0.58}, "unpaired_electrons": {"0": 0, "-1": 1, "-2": 0}, "capture_of_a_carrier": {"charge_before": 0, "captures": "electron", "zero_phonon_line_eV": 0.91, "relaxation_energy_eV": 0.25, "mean_phonon_energy_meV": 15, "huang_rhys_factor": 16.5, "classical_barrier_to_nonradiative_capture_eV": 0.42, "emission_peak_if_radiative_eV": 0.65, "emission_width_at_300_K_eV": 0.27}}, "ground_state": {"method": "r²SCAN+rVV10", "program": "our DFT code", "energy_above_hull_meV_per_atom": 0, "magnetic_order": "none"}, "notes_on_the_results": {"notes": ["Aligned by the mean electrostatic potential, HSE06's valence-band top lies 0.16 eV below r²SCAN+rVV10's, and its conduction-band bottom 0.24 eV above r²SCAN+rVV10's, whose gap is 1.28 eV with the supercell's settings. These values leave out spin–orbit coupling, which narrows the ground state's gap by 0.05 eV. Unless it is said below, a deep level stays put while those edges move, so its depth changes by that edge's shift.", "No positive state was found to be stable in the gap (though the crossing (+2/0) lies only 0.06 eV inside the valence band).", "At a charge of 0, its 3 nearest Ga (at first 2.66 Å away) move by 0.1 to 0.4 Å inwards. At a charge of −1, with one unpaired electron and 43% of the atoms' spin on three Ga, its 3 nearest Ga (at first 2.66 Å away) move by 0.2 to 0.6 Å inwards. At a charge of −2, one Ga atom nearby moves 1.1 Å towards the site, and then has 3 Ga at 2.49 to 2.64 Å and 1 Te at 3.01 Å, while one other Ga atom moves 0.6 Å towards the site.", "At a charge of +2 it or the atoms near it can rearrange, but the best such structure that was found misses being stable by 0.11 eV where it comes nearest: its 3 nearest Ga (at first 2.66 Å away) move about 0.5 Å outwards.", "At a charge of 0 the defect can capture an electron from the conduction-band bottom, which frees 0.91 eV. The atoms then move, by 3.9 amu^½ Å in mass-weighted distance, and give 0.25 eV to phonons, so the emission peaks at 0.65 eV. Of that relaxation, 0.04 eV is the correction for the cell's size, mostly for the ions' polarisation beyond it. The motion and its forces are only those within the cell. By the forces that set off that motion, the phonons' mean energy is 15 meV, and so the Huang–Rhys factor is 17. That makes the band 0.15 eV wide at half its height in the cold, and 0.27 eV at 300 K. The two states' parabolas cross 0.42 eV up, which is the classical barrier to capture without light. Any error in HSE06's gap passes into these energies. Stiff modes rule the phonons' mean energy, so the Huang–Rhys factor is a lower bound. In our tests in GaN, this method's emission peaks were 0.15 to 0.9 eV too low.", "The size correction reaches 3.1 eV, so the energy at a charge of −3 and −4 is less sure. Only the nearest neighbours are listed, so longer bonds may be left out."]}, "run_times": {"this_property": ["Our DFT code, r²SCAN single point, 2 runs (12 atoms): 7 s (36 k-points) and 12 s (120 k-points) on 4 vCPUs (AMD EPYC).", "Our DFT code, r²SCAN single point with band energies (12 atoms, 36 k-points, bands at 63 k-points): 13 s on 16 vCPUs (AMD EPYC).", "Our DFT code, r²SCAN single point with band energies, 4 runs (12 atoms): from 7 s (36 k-points, bands at 11 k-points) to 15 s (60 k-points, bands at 4 k-points) on 4 vCPUs (AMD EPYC), summing to 44 s.", "Our DFT code, HSE06 single point with band energies (12 atoms, 60 k-points, bands at 5 k-points): 2.7 min on 32 vCPUs (AMD EPYC).", "Our DFT code, r²SCAN DFPT Γ-point phonons, permittivity and Born charges with their ground state (12 atoms, 60 k-points, further k-points of its own for the field's response): 3.0 min on 16 vCPUs (AMD EPYC).", "pydefect, finite-size charge corrections, 25 runs: 2 to 4 s each on 4 vCPUs, summing to 64 s.", "Its runs, timed or not, include those on the perfect crystal, and any on an element, but not those behind its hull of competing phases."]}}